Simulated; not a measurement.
{"formula": "La2O2(O2)", "space_group": "C2/m", "property": "lattice thermal conductivity", "of": {"temperature_K": 300}, "method": {"name": "the phonons' Boltzmann equation with three-phonon, four-phonon and isotope scattering, and wave-like tunnelling between branches, on forces from r²SCAN", "program": "The DFT code, and phono3py 4.13, with our own scripts for the force constants, the four-phonon rates and the isotopes' scattering", "known_error": "In our test of r²SCAN near 300 K on 44 crystals that are bonded in three dimensions, it lay typically 13% above single crystals' measured values and 50% above polycrystals', and one in ten was off by a factor of 2. Our first tests had four-phonon rates from the quartic constants alone. With this record's method, on r²SCAN's or r²SCAN+rVV10's forces from the DFT code, 68 crystals' conductivities near 300 K lay a median of 12% above their measured values, and missed them by a factor of 1.3 on average. Most of those have no molecular ion."}, "notes": ["The conductivity is a mean over directions, for the perfect lattice as it is at 0 K, whether or not that survives to this temperature.", "The force constants were fitted to the forces in 244 randomly displaced supercells, with Born charges found by perturbation theory with r²SCAN.", "The strongest bonds set the cubic forces' share, which says little of a loosely held atom.", "The carriers' medians are weighted by the heat that each mode carries, and that of the free path needn't be the product of the other two. These medians follow whichever modes still carry the heat, so more scattering can raise them.", "Branches are counted from the lowest at each wavevector.", "The phonons' mesh has 2,106 wavevectors, and a listed mode's share of the heat is that of all its equivalent wavevectors together. The modes nearest Γ also stand for the longer waves that the mesh misses, so their shares, and those of the lowest frequencies, depend on the mesh.", "Tunnelling between branches is in the conductivity, and is left out of the shares of the heat and of the medians.", "Wavevectors q are in the reciprocal axes of the conventional cell.", "The remaining notes are on the crystal's structure and ground state.", "The gap in r²SCAN is typically 20 to 30% too narrow, by our tests."], "caution": "The crystal's structure or ground state is in some doubt; see the notes after the results.", "values": {"conductivity_W_per_m_K": 6.5, "conductivity_by_axis_W_per_m_K": {"a": 6.8, "b": 6.9, "c": 5.6}, "principal_conductivities_W_per_m_K": [5.4, 6.9, 7.1], "isotopically_pure_conductivity_W_per_m_K": 6.5, "conductivity_in_100_nm_grains_W_per_m_K": 4.9, "conductivity_by_axis_within_one_100_nm_grain_W_per_m_K": {"a": 5.4, "b": 5.2, "c": 4.1}, "frequency_below_which_heat_is_carried_in_100_nm_grains_cm-1": {"50%": 92, "90%": 207}, "percent_of_heat_by_the_lowest_three_branches_in_100_nm_grains": 67, "lattice_thermal_diffusivity_mm2_per_s": 2.8, "isochoric_heat_capacity_MJ_per_m3_K": 2.3, "heat_carriers": {"median_free_path_nm": 16, "median_speed_km_per_s": 2.7, "median_lifetime_ps": 6.1, "percent_of_heat_capacity_that_carries_half_the_heat": 2.8}, "frequency_below_which_heat_is_carried_cm-1": {"50%": 78, "90%": 180}, "percent_of_heat_by_frequency_cm-1": {"0 to 50": 28, "50 to 100": 37, "100 to 150": 21, "150 to 200": 7, "200 to 250": 2, "250 to 300": 2, "over 300": 4}, "percent_of_heat_by_branch": {"1": 28, "2": 22, "3": 24, "4": 9, "5": 6, "6": 3, "7 to 18": 8}, "modes_that_carry_the_most_heat": [{"branch": 3, "at": "q = (0, 1/13, 0)", "equivalent_wavevectors": 2, "frequency_cm-1": 33, "speed_km_per_s": 5.5, "lifetime_ps": 51, "percent_of_heat": 2.0}, {"branch": 3, "at": "q = (0, 0, 1/9)", "equivalent_wavevectors": 2, "frequency_cm-1": 33, "speed_km_per_s": 5.9, "lifetime_ps": 48, "percent_of_heat": 2.0}, {"branch": 3, "at": "q = (1/9, 1/13, 0)", "equivalent_wavevectors": 4, "frequency_cm-1": 47, "speed_km_per_s": 5.6, "lifetime_ps": 22, "percent_of_heat": 1.5}, {"branch": 3, "at": "q = (0, 1/13, 1/9)", "equivalent_wavevectors": 4, "frequency_cm-1": 49, "speed_km_per_s": 5.8, "lifetime_ps": 16, "percent_of_heat": 1.2}, {"branch": 1, "at": "q = (0, 1/13, 0)", "equivalent_wavevectors": 2, "frequency_cm-1": 17, "speed_km_per_s": 2.9, "lifetime_ps": 100, "percent_of_heat": 1.1}, {"branch": 2, "at": "q = (1/9, 0, 0)", "equivalent_wavevectors": 2, "frequency_cm-1": 18, "speed_km_per_s": 3.1, "lifetime_ps": 87, "percent_of_heat": 1.1}, {"branch": 3, "at": "q = (1/9, 0, 0)", "equivalent_wavevectors": 2, "frequency_cm-1": 29, "speed_km_per_s": 5.2, "lifetime_ps": 28, "percent_of_heat": 1.0}, {"branch": 1, "at": "q = (0, 1/13, 1/9)", "equivalent_wavevectors": 4, "frequency_cm-1": 20, "speed_km_per_s": 2.6, "lifetime_ps": 63, "percent_of_heat": 0.9}], "heat_capacity_weighted_anharmonic_linewidth_percent_of_frequency": 2.3, "cubic_forces_at_classical_thermal_displacements_percent_of_harmonic": 17, "four_phonon_percent_of_heat_carrying_phonons_scattering": 12, "tunnelling_percent_of_conductivity": 3}, "structure": {"cell": {"a": 6.339, "b": 4.373, "c": 6.587, "beta": 93.94}, "sites": [["La", "4i", 0.1978, 0, 0.7335], ["O", "4g", 0, 0.3312, 0], ["O", "4i", 0.1787, 0, 0.3673]], "relaxed_in": "r²SCAN", "starting_structure": "a calculated one from the Alexandria database"}, "ground_state": {"method": "r²SCAN", "program": "dft", "energy_above_hull_meV_per_atom": 37, "magnetic_order": "none"}, "notes_on_the_results": {"notes": ["The isotopes' scattering is by Tamura's formula, with each atom's density of modes from our own sum over 55,555 wavevectors, in place of phono3py's widths.", "The four-phonon rates are our own sum of the golden rule. Beside the quartic constants, their amplitude has the cubic ones in second order, which cancel much of the quartic term where stiff bonds swing.", "Resonances, which the three-phonon rates already count, are subtracted from the four-phonon ones, and a rate that then falls below zero is set to zero.", "The direction of the lowest principal value lies 19° from c.", "The conductivity would be 14% higher without four-phonon scattering, and 1% lower in the relaxation-time approximation.", "Our own correction for the longest sound waves, which phono3py's mesh samples poorly, gives 8% of the conductivity.", "The grains' walls are taken to scatter every phonon. The conductivity in grains includes 0.20 W/(m K) of tunnelling, which was calculated again with the walls' scattering added to the modes' widths. The values by axis within one grain include tunnelling.", "Tunnelling isn't calculated again for the mean values without four-phonon scattering and with one isotope of each element, but is held at 0.20 W/(m K).", "By the fitted force constants, the lowest optical mode at Γ is 106 cm⁻¹, moving the atoms mostly along a, with 99% of its kinetic energy on La; and the lowest mode of the waves that double the cell, at q = (0, 0, 1/2), is 68 cm⁻¹, moving the atoms mostly along a, with 90% of its kinetic energy on La. A mode can be low because its atoms are heavy, so these shares needn't show which atom is held most loosely.", "A separate calculation of its harmonic spectrum, by frozen waves, found no imaginary mode at its own wavevectors.", "The remaining notes are on the crystal's structure and ground state.", "The crystal lies 37 meV per atom above another structure of this formula, one built by analogy with a form of NdO₂, in space group C2/m too but with its atoms arranged differently."]}, "run_times": {"this_property": ["Drawing of randomly displaced supercells: 1 s on 4 vCPUs (AMD EPYC).", "r²SCAN single point, 248 runs: from 6 s (18 atoms, 2×2×2 k-mesh) to 22 s (30 atoms, 8 k-points) on 4 vCPUs (AMD EPYC), summing to 55 min.", "r²SCAN DFPT permittivity and Born charges with their ground state (6 atoms, 108 k-points, further k-points of its own for the field's response): 7 s on 16 vCPUs (AMD EPYC).", "phono3py and our own script, phonon Boltzmann transport with three-phonon scattering and randomly sampled four-phonon processes, after a fit of force constants to given forces (6 atoms, 2,106 three-phonon q-points): 17 min on 16 vCPUs (Intel Xeon).", "Together these used 8.3 vCPU-hours."]}}